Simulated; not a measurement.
{"formula": "Mg2PdGa8", "space_group": "P4/mmm", "property": "Bader charges", "method": {"name": "r²SCAN, with Bader's analysis of the density", "program": "our DFT code", "known_error": "In our tests on over 100 crystals, our DFT code's and VASP's mean charges of an element differed by 0.01 e in the median, and by about 0.3 e at most, in perchlorates, where our DFT code's match a calculation with all the electrons."}, "notes": ["Sites are numbered by element in the order of the structure's list, and are given only where an element's atoms differ by 0.05 e or more.", "A Bader charge is not an oxidation state: in a salt it's usually smaller, and in an alloy it also counts how the atoms share the space.", "Our own script averages the atoms' charges, and gives any maximum of the density on a bond between two like atoms of a non-metal or metalloid to those atoms.", "Electrons between the atoms, as in an electride, count as an atom's unless the density has a maximum there."], "structure": {"cell": {"a": 4.194, "c": 11.012}, "sites": [["Mg", "2g", 0, 0, 0.317], ["Pd", "1a", 0, 0, 0], ["Ga", "2e", 0, 0.5, 0.5], ["Ga", "2h", 0.5, 0.5, 0.3038], ["Ga", "4i", 0, 0.5, 0.1339]], "relaxed_in": "r²SCAN", "starting_structure": "a calculated one from the Alexandria database"}, "values": {"mean_charges_e": {"Mg": 1.59, "Pd": -0.89, "Ga": -0.29}, "charges_of_unlike_sites_e": {"Ga1": -0.53, "Ga2": -0.57, "Ga3": -0.03}, "mean_basin_volumes_Å3": {"Mg": 6.2, "Pd": 19.6, "Ga": 20.2}}, "ground_state": {"method": "r²SCAN", "program": "our DFT code", "energy_above_hull_meV_per_atom": 78, "magnetic_order": "none"}, "run_times": {"this_property": ["Our DFT code, r²SCAN single point with Bader charges (11 atoms, 432 k-points): 25 s on 4 vCPUs (AMD EPYC)."]}}